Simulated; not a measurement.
{"film": "amorphous In–Ga–Zn oxide (In:Ga:Zn = 5:1:3)", "defect": "an oxygen vacancy", "method": "Plane-wave PAW DFT in VASP 6.6.1, with the potentials In_d, Ga_d_GW, Zn, O and H, at 450 eV, in a periodic amorphous cell of about 72 metal atoms, made self-consistent at the one k-point (¼, ¼, ¼). Each run begins with a rough one in PBEsol, which in a charged cell gives a BRMIX warning, as it starts from neutral atoms. Every run is a single point at a structure that r²SCAN relaxed in our DFT code, in a cell that a learned potential had quenched. A defect's structure is a minimum from a search about one site. It needn't be the lowest there, nor its charge the stable one. The cell has one defect for about 100 O, and a uniform background cancels any charge. Its O are matched to the perfect film's by the least movement, which also names any vacant site, and a distance from the defect is from the nearest of that site and its H. The O K edge is the absorption of X-rays by one O's 1s electron, in the dipole approximation, as the mean of three polarisations. The cell is made self-consistent, without spin, with a whole 1s electron or half of one taken from that O and from the cell, in the meta-GGA r²SCAN or LAK. With that density held, the empty levels are found at four special k-points. A line's energy is its level, plus the cost in total energy of the whole hole in the same functional, plus one constant for each method, which puts crystalline ZnO's highest peak at 537.6 eV, the median of seven published spectra, which span 1.1 eV. Lines are Gaussians, 1 eV wide at half height, and there are no vibrations or excitations of a second electron. Everything is for 528 to 548 eV. The edge is where the cross-section first reaches 0.25 Mb, the mean energy is weighted by it, and a peak is a maximum that stands out by 3% of the highest. An initial-state shift is the depth of r²SCAN's 1s level with no hole, less the mean in the perfect cell. For that, the levels of the half of the atoms that lie furthest from the defect are aligned with the perfect cell's. The O is the hydroxyl's, or at a vacancy the one within 4 Å whose level the vacancy changes most, up or down. It's compared with the O at the same site of the perfect film. A film's spectrum would be the mean over all its O. In, Ga and Zn count as bonded to O within 2.65, 2.35 and 2.5 Å, and to H within 2.45, 2.2 and 2.25, and H to O within 1.3.", "film's_making": "The film is modelled by 6 cubic, periodic and stoichiometric cells of 168 atoms, with no surface and no hydrogen of their own. A learned potential cooled each from a melt, at 10 K/ps from 1,900 to 700 K, at no pressure. 2 more of this film's cells were dropped for beginning to crystallise. r²SCAN relaxed the cells to zero pressure, though a cube keeps a shear stress of about 1 GPa, and aged them: it put a vacancy (neutral, and +2) or a proton at each O, or a hydride beside each metal atom, relaxed, undid that and relaxed again, and kept any form that was over 0.04 eV lower with no O–O or metal–metal bond. A wider search can still find lower ones. A sputtered or ALD film isn't made so, and its structure may differ.", "known_errors": "At three sites in r²SCAN with a whole hole, a 3×3×3 mesh in place of the four k-points changed the cross-section by 1% on average, and moved the edge and peaks by at most 0.1 eV, though a faint peak can come or go. No larger cell was tried, and no second code has repeated a spectrum.", "lab_check": "Six measured peaks of crystalline β-Ga₂O₃, In₂O₃ and Mg(OH)₂ were compared with our nearest ones. On the scale that we had fixed beforehand, from the highest peaks of ZnO and MgO, r²SCAN's with a whole hole were 1.0 eV off on average, or 30% of the peaks' spacing, which misses our bar of 15%. That matched different peaks of MgO, so after seeing the spectra we set the scale here on ZnO alone. On it the miss is 0.5 eV (15%) with a whole hole in either functional, which is no fresh test. Half a hole does as well on the oxides, but gives no separate first peak in the hydroxide. The heights weren't checked, and we found no measured spectrum of a film like these or of a defect.", "series": "O K edges: oxygen vacancies in amorphous In–Ga–Zn oxide (In:Ga:Zn = 5:1:3)", "cell": {"name": "cell 5, site 82", "atoms_with_no_defect": "In40 Ga8 Zn24 O96", "side_Å": 12.97, "film's_density_g/cm³": 6.31}, "charge": "0", "metals_about_the_vacant_site_in_the_perfect_film": "In4", "atoms_within_4_Å_of_the_defect_or_described_below,_by_their_numbers_in_this_cell,_xyz_in_Å": "the vacant site: 0.00 0.00 0.00; In 32: -0.01 -0.50 1.78; In 24: 1.29 1.27 -0.46; In 27: 0.09 -1.64 -0.94; O 152: -0.56 2.63 -0.71; O 100: 0.05 -2.59 1.03; O 117: -0.51 1.79 2.29; O 145: 1.06 0.66 -2.71; O 165: 2.29 -0.42 1.95; O 114: -2.01 -2.22 -0.69; O 146: -2.08 -1.32 2.02; O 125: -3.08 0.66 -1.20; O 102: 2.17 -2.02 -1.63; O 155: 3.33 0.59 -0.37; O 118: 1.88 2.86 1.01; In 3: -1.79 2.14 -2.33; O 73: -0.17 -2.20 -2.97; In 6: -1.66 3.15 1.06; Ga 41: -3.42 -1.11 -1.04; O 93: 0.26 -0.59 3.85; Zn 59: 2.65 -0.56 -2.90; Zn 50: -0.15 -0.44 -3.95", "about_this_form": ["In r²SCAN this form's highest filled level lies 0.3 to 0.7 eV under the conduction edge. "], "O": "atom 125", "is": "the most changed O within 4 Å", "neighbours_(and_how_many_O_each_metal_has)": "Ga at 1.81 Å (4 O), In at 2.10 Å (6 O), In at 2.27 Å (5 O)", "from_the_defect_Å": 3.37, "in_the_perfect_film": "Ga at 1.85 Å (4 O), In at 2.15 Å (6 O), In at 2.20 Å (5 O)", "moved_from_there_Å": 0.31, "initial-state_shift_in_r²SCAN_eV": -0.49, "of_which_the_change_from_the_perfect_film_eV": -0.66, "absorption_in_the_perfect_film": {"cross-section_in_Mb_at_every_0.5_eV_from_528_eV": {"r²SCAN, whole hole": "0.00 0.00 0.00 0.00 0.00 0.02 0.07 0.18 0.40 0.63 0.80 0.91 0.89 0.79 0.68 0.61 0.73 0.91 0.95 0.83 0.75 0.70 0.62 0.59 0.53 0.45 0.45 0.46 0.41 0.36 0.34 0.32 0.30 0.29 0.27 0.27 0.27 0.28 0.31 0.33 0.34", "r²SCAN, half a hole": "0.00 0.00 0.00 0.00 0.02 0.05 0.13 0.27 0.43 0.59 0.74 0.83 0.82 0.81 0.73 0.70 0.84 1.02 1.10 1.06 1.02 0.90 0.84 0.78 0.66 0.60 0.63 0.57 0.49 0.46 0.43 0.40 0.36 0.33 0.31 0.31 0.31 0.33 0.34 0.35 0.36", "LAK, whole hole": "0.00 0.00 0.00 0.00 0.00 0.02 0.07 0.19 0.41 0.63 0.80 0.90 0.87 0.77 0.67 0.63 0.72 0.88 0.92 0.78 0.69 0.65 0.58 0.57 0.53 0.45 0.44 0.45 0.40 0.35 0.33 0.31 0.29 0.28 0.27 0.26 0.26 0.27 0.30 0.33 0.33"}, "peaks_in_eV_(and_Mb)": {"r²SCAN, whole hole": "533.7 (0.92), 536.8 (0.95)", "r²SCAN, half a hole": "533.6 (0.83), 536.9 (1.10)", "LAK, whole hole": "533.6 (0.90), 536.8 (0.93)"}, "edge_eV": {"r²SCAN, whole hole": 531.68, "r²SCAN, half a hole": 531.43, "LAK, whole hole": 531.67}, "mean_energy_eV": {"r²SCAN, whole hole": 538.2, "r²SCAN, half a hole": 538.41, "LAK, whole hole": 538.18}}, "absorption_with_the_defect": {"cross-section_in_Mb_at_every_0.5_eV_from_528_eV": {"r²SCAN, whole hole": "0.00 0.00 0.00 0.00 0.02 0.07 0.14 0.22 0.35 0.58 0.77 0.90 0.84 0.71 0.66 0.69 0.73 0.75 0.80 0.81 0.85 0.75 0.62 0.57 0.51 0.48 0.47 0.45 0.44 0.44 0.41 0.37 0.33 0.30 0.30 0.32 0.34 0.33 0.33 0.35 0.34", "r²SCAN, half a hole": "0.00 0.00 0.00 0.02 0.06 0.11 0.16 0.24 0.37 0.52 0.69 0.80 0.82 0.76 0.72 0.76 0.77 0.85 0.92 1.03 1.06 0.94 0.83 0.76 0.68 0.65 0.62 0.58 0.56 0.53 0.50 0.44 0.38 0.35 0.37 0.39 0.38 0.39 0.41 0.41 0.37", "LAK, whole hole": "0.00 0.00 0.00 0.00 0.02 0.07 0.14 0.21 0.37 0.59 0.76 0.88 0.82 0.71 0.67 0.68 0.71 0.74 0.77 0.77 0.79 0.69 0.59 0.54 0.51 0.48 0.47 0.45 0.45 0.44 0.40 0.36 0.31 0.29 0.29 0.32 0.34 0.32 0.32 0.34 0.33"}, "peaks_in_eV_(and_Mb)": {"r²SCAN, whole hole": "533.6 (0.91), 537.9 (0.85)", "r²SCAN, half a hole": "533.9 (0.82), 537.8 (1.08), 547.1 (0.41)", "LAK, whole hole": "533.6 (0.89), 537.9 (0.79)"}, "edge_eV": {"r²SCAN, whole hole": 531.67, "r²SCAN, half a hole": 531.56, "LAK, whole hole": 531.66}, "mean_energy_eV": {"r²SCAN, whole hole": 538.41, "r²SCAN, half a hole": 538.69, "LAK, whole hole": 538.38}}, "change_from_the_perfect_film_eV": {"edge": {"r²SCAN, whole hole": -0.01, "r²SCAN, half a hole": 0.13, "LAK, whole hole": 0.0}, "mean energy": {"r²SCAN, whole hole": 0.21, "r²SCAN, half a hole": 0.27, "LAK, whole hole": 0.21}}, "run_times": ["r²SCAN ground state, with core levels and field gradients, in VASP, 2 runs (167 to 168 atoms): 703 to 848 s each on 16 vCPUs (AMD EPYC, Intel Xeon).", "r²SCAN single point with a core hole, and its absorption at that density, in VASP, 2 runs (167 to 168 atoms): 1,409 to 1,628 s each on 16 vCPUs (AMD EPYC).", "r²SCAN single point with half a core hole, and its absorption at that density, in VASP, 2 runs (167 to 168 atoms): 2,308 to 2,539 s each on 16 vCPUs (AMD EPYC).", "LAK single point with a core hole, and its absorption at that density, in VASP, 2 runs (167 to 168 atoms): 2,448 to 2,531 s each on 16 vCPUs (AMD EPYC, Intel Xeon).", "LAK ground state, with core levels and field gradients, in VASP, 2 runs (167 to 168 atoms): 554 to 760 s each on 16 vCPUs (AMD EPYC, Intel Xeon)."]}